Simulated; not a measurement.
{"formula": "La4Ti5Si4O22", "space_group": "C2/m", "property": "electric field gradients and quadrupole couplings", "method": {"name": "r²SCAN+U (U = 1.4 eV on Ti)", "program": "dft", "known_error": "In our tests on 74 crystals, none a known magnet or with a U, 83 quadrupole couplings lay typically 10% from the measured ones, but small ones can be far off, and in four salts with nearly degenerate d orbitals Fe's Mössbauer splittings were mostly 1.6 to 3 times too large."}, "notes": ["The gradients are for atoms at rest. Vzz is the tensor's principal value of largest size. A coupling is the size of eQVzz/h, for the isotope's tabulated quadrupole moment Q (Stone, IAEA, INDC(NDS)-0833, 2021). A site's number counts its element's sites in the structure's order.", "The gradients are those of the magnetic state, whose order, uneven filling of the orbitals or slight distortion can give a site a gradient or an asymmetry that the structure's symmetry forbids. Where it makes a site's atoms differ, the largest is given. An NQR line leaves out the hyperfine field of that order, which would split it.", "The remaining notes are on the crystal's structure and ground state.", "r²SCAN+U can choose the wrong magnetic order, or give one to a crystal that really has none.", "A U can give moments to a compound with one d electron that really has none, as it does the metal SrVO₃, and VO₂, whose ions really pair."], "caution": "Some of these results are doubtful; see the notes after them.", "values": {"sites": {"La1": {"Vzz_1e21_V_per_m2": -9.43, "asymmetry": 0.63, "Vzz_axis": "towards a neighbouring O", "isotope": "139La", "quadrupole_coupling_size_MHz": 47.0, "highest_NQR_line_MHz": 9.64}, "La2": {"Vzz_1e21_V_per_m2": -13.3, "asymmetry": 0.63, "Vzz_axis": "towards a neighbouring O", "isotope": "139La", "quadrupole_coupling_size_MHz": 66.1, "highest_NQR_line_MHz": 13.6}, "Ti1": {"Vzz_1e21_V_per_m2": 5.87, "asymmetry": 0.66, "isotope": "49Ti", "quadrupole_coupling_size_MHz": 35.0, "highest_NQR_line_MHz": 7.16}, "Ti2": {"Vzz_1e21_V_per_m2": -3.71, "asymmetry": 0.5, "isotope": "49Ti", "quadrupole_coupling_size_MHz": 22.2, "highest_NQR_line_MHz": 4.63}, "Ti3": {"Vzz_1e21_V_per_m2": 1.93, "asymmetry": 0.14, "isotope": "49Ti", "quadrupole_coupling_size_MHz": 11.5, "highest_NQR_line_MHz": 2.47}, "Ti4": {"Vzz_1e21_V_per_m2": -6.9, "asymmetry": 0.5, "isotope": "49Ti", "quadrupole_coupling_size_MHz": 41.2, "highest_NQR_line_MHz": 8.6}, "Si1": {"Vzz_1e21_V_per_m2": 1.58, "asymmetry": 0.31}, "Si2": {"Vzz_1e21_V_per_m2": -2.83, "asymmetry": 0.94}, "O1": {"Vzz_1e21_V_per_m2": 3.91, "asymmetry": 0.25, "isotope": "17O", "quadrupole_coupling_size_MHz": 2.42, "highest_NQR_line_MHz": 0.718}, "O2": {"Vzz_1e21_V_per_m2": 1.58, "asymmetry": 0.83, "isotope": "17O", "quadrupole_coupling_size_MHz": 0.978, "highest_NQR_line_MHz": 0.266}, "O3": {"Vzz_1e21_V_per_m2": 8.75, "asymmetry": 0.03, "isotope": "17O", "quadrupole_coupling_size_MHz": 5.41, "highest_NQR_line_MHz": 1.62}, "O4": {"Vzz_1e21_V_per_m2": 4.33, "asymmetry": 0.73, "isotope": "17O", "quadrupole_coupling_size_MHz": 2.68, "highest_NQR_line_MHz": 0.742}, "O5": {"Vzz_1e21_V_per_m2": 2.12, "asymmetry": 0.38, "isotope": "17O", "quadrupole_coupling_size_MHz": 1.31, "highest_NQR_line_MHz": 0.383}, "O6": {"Vzz_1e21_V_per_m2": -1.85, "asymmetry": 0.29, "isotope": "17O", "quadrupole_coupling_size_MHz": 1.14, "highest_NQR_line_MHz": 0.338}, "O7": {"Vzz_1e21_V_per_m2": 4.31, "asymmetry": 0.29, "isotope": "17O", "quadrupole_coupling_size_MHz": 2.67, "highest_NQR_line_MHz": 0.787}, "O8": {"Vzz_1e21_V_per_m2": 3.98, "asymmetry": 0.09, "isotope": "17O", "quadrupole_coupling_size_MHz": 2.46, "highest_NQR_line_MHz": 0.738}}}, "structure": {"cell": {"a": 13.616, "b": 5.727, "c": 11.164, "beta": 100.71}, "sites": [["La", "4i", 0.1432, 0, 0.2585], ["La", "4i", 0.4298, 0, 0.2544], ["Ti", "2a", 0, 0, 0], ["Ti", "2b", 0, 0.5, 0], ["Ti", "2c", 0, 0, 0.5], ["Ti", "4e", 0.25, 0.25, 0], ["Si", "4i", 0.2038, 0, 0.7294], ["Si", "4i", 0.3608, 0, 0.544], ["O", "4i", 0.0901, 0, 0.6584], ["O", "4i", 0.1498, 0, 0.0214], ["O", "4i", 0.2806, 0, 0.6356], ["O", "4i", 0.3116, 0, 0.4031], ["O", "4i", 0.3592, 0, 0.0262], ["O", "8j", 0.0218, 0.2563, 0.1311], ["O", "8j", 0.0709, 0.2683, 0.4131], ["O", "8j", 0.2245, 0.2347, 0.8117]], "relaxed_in": "r²SCAN+U (U = 1.4 eV on Ti)", "starting_structure": "a calculated one from the Materials Project"}, "ground_state": {"method": "r²SCAN+U", "program": "dft", "energy_above_hull_meV_per_atom": 0, "magnetic_order": "ferrimagnetic", "kind_of_order_is_decided_in_this_method": false}, "notes_on_the_results": {"notes": ["Where the asymmetry is near 1, Vzz's sign and axis say little.", "The remaining notes are on the crystal's structure and ground state.", "The magnetic order is undecided, since the lowest states are too close to rank with confidence.", "The electrons with a U may settle in several states, and this is the lowest that a search found in this cell."]}, "run_times": {"this_property": ["r²SCAN+U single point with electric field gradients (35 atoms, 120 k-points, spin-polarised): 2.3 min on 16 vCPUs (AMD EPYC)."]}}